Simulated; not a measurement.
{"film": "RhAl", "face": "RhAl(110)", "precursor": "Rh(CH2CHCH2)(CO)2", "co_reactants": ["Al(CH3)2Cl", "H2"], "about": "A calculated cycle of thermal atomic layer deposition (ALD), in growth on one face of the film itself, so it says nothing of nucleation on another material. Its values are calculated, and use a measurement only where they say so. The precursor and the process may never have been tried, and volatility wasn't calculated. * marks an adsorbed species, (g) a gas and (s) a solid. Formulas show which atoms are joined, and no multiple bonds.", "caveat": "In rev-vdW-DF2's tests of this slab with Cl, CO and an adatom, a finer k-mesh than the energies' moved an energy of adsorption by up to 0.04 eV (2.3%), a wider cell (where the site was the same) by 0.009 eV (0.5%), and more held layers by 0.06 eV (3.7%), where the percentages are of those energies' mean size.", "series": ["Thermal ALD on RhAl(110) with Al(CH3)2Cl and then H2, in which the metal's precursor changes", "Thermal ALD on RhAl(110) from Rh(CH2CHCH2)(CO)2, in which the co-reactant changes", "Thermal ALD from Rh(CH2CHCH2)(CO)2 and Al(CH3)2Cl and then H2, in which the film or its face changes"], "conditions": "Rh(CH2CHCH2)(CO)2 at 10 Pa for 2 s, then Al(CH3)2Cl at 100 Pa for 10 s, then H2 at 100 Pa for 10 s, each followed by 5 s in vacuum. Single Al(CH3)2Cl units are in equilibrium with larger molecules, which are taken to land as such units with no barrier.", "method": {"slab": "The slab was cut from the crystal at rev-vdW-DF2's lattice (a = 2.990 Å), and is 6.4 Å thick, with its lowest 50% of atoms held and Al and Rh outermost. In rev-vdW-DF2 it had the lowest surface energy of 8 endings of 5 low-index faces that aren't polar, each in its smallest cell, at chemical potentials midway between those of the film's equilibria with its two neighbouring solids.", "dft": "Plane-wave PAW DFT in our DFT code. Each adsorbed fragment and each step was calculated alone on a slab about 11 to 14 Å wide. Learned potentials proposed poses and paths, and rev-vdW-DF2 gave the structures and the adsorbates' harmonic vibrations. r²SCAN+rVV10, optB88-vdW and RPBE are single points on those. optB88-vdW is close kin to rev-vdW-DF2, so their agreement shows little. RPBE has no dispersion, and can leave a molecule unbound on those structures, which acts as a false barrier to its landing, so its kinetics means little for bulky precursors.", "network": "The steps were listed by rule: the loss of each ligand, the scissions of small fragments, chosen transfers of H and of ligands, and the ways to volatile products. A step outside that list may be faster. A metal complex or silane that any of our cycles doses is taken only in the pose in which it lands, even where a step makes it on the face. Some have a form that is lower by 0.2 to about 2 eV, so such a step can be far too slow. A larger ligand breaks down only by the one or two routes that a rough search with the learned potential PET-MAD found easiest, and takes H in one order. That choice matters: for one Ru precursor, adding other cycles' carbon fragments cut the growth 7 to 600 times, and the precursor's own deposition thousands of times. The co-reactant by itself runs on all this cycle's steps, which depend on the precursor's ligands, so its own deposit, and whether growth counts as self-limited, can differ greatly between cycles on one face.", "rates": "Harmonic transition-state theory, on the adsorbates' own modes less a saddle's lowest, with those under 50 cm⁻¹ raised to that, and ideal gases with their full entropy. There's no tunnelling, and equivalent paths count once. Diffusion and a molecule's landing in its adsorbed state are assumed to have no barrier. An atom joins or leaves a solid, with no barrier, as a bare adatom. On a flat face a lone one usually lies well above the solid, so the last ligand may leave more easily at a real step or island. A metal atom can also do so with one of the face's O, as at a kink, and in a further run with one halogen. Either can give etching, which may or may not be real. Where DFT's layers of a compound film's own elements, or of Al or Zn, gather into islands, atoms also pass straight between those and the solids, which can speed etching as well as growth, though a step's values are a lone adatom's. Other atoms first have to leave theirs.", "simulation": "Our own mean-field rate equations, with 15 sites a nm² and nothing fitted to measurements, ran from the clean face for up to 100 cycles. Residues can go on building up for thousands, so even a growth that isn't marked as still changing may later fall, or stop. By-products never return, one with a metal, Si or B but no C or H leaves no faster than its vapour pressure in that functional allows (where it isn't also a reactant, and the calculated solids and 100 Pa of O2 can make it up; RPBE's is often many powers of ten above the others', and can give false etching), and the face keeps its structure. In a cycle, residues stay on top and block the face, and a solid that their chemical potentials favour is only noted. The precursor was also run by itself, on the steps that all its cycles on this face share, and once more with its metal's carbides, nitrides, oxides and phosphides free to grow and one atomic layer of the film within reach. Any carbon of its own can also become graphite, with no barrier, in a third such run, and in no other. In those three its own O, and its N except on a nitride, are crowded as its other fragments are. No other solid has a surface of its own, so the model can miss the growth of an oxide that ends a real window. The cycles ended sooner only where they repeated exactly, or were very slow to integrate. Any others are marked as still changing if their deposit varied by over 5% plus 0.005 atoms a nm² in the last 30, unless they swing. A swing's mean can depend on the time steps. The metal and each calculated compound of the film's two elements can grow, with no barrier to nucleation or to mixing, though a bare metal atom reaches a compound only through its pure solid, and one atomic layer of the earlier film can react in each cycle, or in the whole of a reactant's run by itself. Many windows rest on that depth. Bare foreign adatoms that are under 1e-20 a site name no solid, unless the face also holds islands of them, or bare carbon chains. A gas whose solids weren't calculated is assumed to have another halide's vapour pressure: RhCl3 takes RhI3's. In rev-vdW-DF2 at 300 °C, 37 pairs of one metal's like chlorides, bromides and iodides, of which at least one was under 100 Pa, differed by a mean 0.8 powers of ten (6% of the free energy of vaporisation), and Mo's and Rh's fluorides by up to 4.", "crowding": "A fragment's binding weakens as in DFT's layers of it, or of one with the same two or more atoms other than H, and steeply beyond the densest, which a small cell can make too sharp for a large ligand. Any other, and NH3, is raised by the layer's spreading pressure times its van der Waals footprint, and if it's volatile by at most its binding. Any attraction in DFT's layers is left out, unless single atoms gather into islands. A gas with a calculated vapour pressure counts as volatile above 1e-4 Pa, a sharp switch that can itself start or stop the growth. Only this cycle's own layers lend their curves, so another cycle on this face may crowd the same fragment differently. A molecule that may lie on top of the layer takes almost no room, so one that evaporates slowly can pile up past a layer. A metal complex's saddle is raised as its reactants are, and any other by the mean of its two sides. There are no hydrogen bonds between unlike species, so NH3 and H2O are hindered too much. In 5678 of our rev-vdW-DF2 calculations of a fragment or a saddle in a layer of another, made after this rule was chosen, the mean rise was 0.52 eV, and 0.80 eV by this rule, whose mean error was 0.50 eV (77% of the rises' mean size). 40% of those layers were of O, CO, Cl or F, and 75% on pure metals. A full layer can jam, since a step's products need their whole size in it, which can give a false lack of growth. Growth can be very sensitive to those sizes: making one residue 7% smaller cut one cycle's a hundredfold, and giving fragments that differ only in H their own sizes, in place of one, moved some onsets by over 200 K, in several functionals alike. The model also assumes that H crowds only H, that bare metal atoms crowd only each other, that a co-reactant's own O, N, halogen, Si, B, Al or Zn species crowd only each other (but for O beside a halide or oxide precursor), and that all the rest crowd each other. In DFT's layers those groups do crowd each other. The assumption stands in for a real layer's defects and for reactions on top of it, so the groups' amounts can add up to more than a real face holds. One further run has a single group. Where a layer was calculated in two cells, and its lone fragment binds more strongly in the wider one than in the narrower, that gain is left out, as is any smaller repulsion."}, "checks_against_measurements": ["This model missed our pass mark against published processes (70% of each outcome right, and temperatures within 50 K, better than guessing their median and 75% in order). So did an earlier version, whose cases guided its changes. It ran at its own doses, on flat faces, and is fitted to no case, but wasn't built blind to any. Growth counted, self-limited or not, at any temperature that the paper tried, unless one foreign solid stayed favoured. The figures are rev-vdW-DF2's. Its new cases are too few for a pass. Of 6 processes that grew the metal, it grew it in 3, but all of those are just old cases with one more dose. In 6 that grew an oxide or a nitride, it grew no metal, but nothing else either. For 7 precursors, its temperatures of decomposition were a mean 219 K from the published ones (42% of the absolute temperature; +162 K with its sign), or 120 K (23%; +40 K) if their carbon can become graphite, against 85 K for guessing their median. Many of the published ones are only upper bounds, and one is disputed. On the old cases, which are no test of the changes, it grew the metal in 19 of the 24 that did (RPBE in 4, and rev-vdW-DF2 in 2 if every adsorbate crowds every other), and wrongly in 3 of the 11 that didn't. It was off by 78 K (16%; +58 K) in 18 lowest reported temperatures of growth, against 47 K for guessing, and by 267 K (50%; +255 K) in 8 of decomposition, or 126 K (24%; +37 K) with graphite, against 86 K. Temperatures outside 50 to 650 °C count as those ends, and without graphite 9 of the 15 precursors didn't decompose below 650 °C. Most of the processes that grew the metal burn the ligands of Ru, Rh or Ir, and none confirms the model's growth from a chloride, or of a silicide or an aluminide.", "Against the tabulated enthalpies of 26 whole reactions of 12 precursors (halides, carbonyls and RuO₄), for each molecule of precursor, the mean absolute error was 1.57 eV (47% of the mean size) in rev-vdW-DF2, 1.59 (47%) in r²SCAN+rVV10, 1.94 (57%) in optB88-vdW and 1.76 (52%) in RPBE. Every one was too far uphill in every method, so the methods' spread doesn't show this error. VASP repeated three of them in all but RPBE, and was a further 0.05 to 0.36 eV uphill (2% to 13% of the error). In rev-vdW-DF2, 93 differences between them of over 0.3 eV (5.1 on average) were 15% off, and 95% had the right sign. So rev-vdW-DF2 missed our pass mark (0.5 eV and 15%). For 3 that burn two precursors' ligands, the mean absolute error was 5.53 eV (8.9% of the mean size) in rev-vdW-DF2, 4.46 (7.1%) in r²SCAN+rVV10, 5.67 (9.1%) in optB88-vdW and 4.88 (7.8%) in RPBE. So rev-vdW-DF2 missed our pass mark (the same).", "Against 15 barriers of small molecules on Ru, Rh, Ir and NiAl, derived from measurements (three are those of functionals that match molecular beams, one of them RPBE), the mean absolute error was 0.41 eV (46% of the mean size) in rev-vdW-DF2, 0.50 (55%) in r²SCAN+rVV10, 0.35 (39%) in optB88-vdW and 0.16 (18%) in RPBE. On average rev-vdW-DF2 put the 7 from the gas 0.56 eV (77%) too low, the 5 splittings on the surface 0.29 eV (31%) too low and the 3 recombinations 0.28 eV (22%) too high. In rev-vdW-DF2, 29 differences between them of over 0.2 eV (0.87 on average) were 58% off, and 86% had the right sign. So rev-vdW-DF2 missed our pass mark (0.2 eV and 25%, with differences under 50% off and 85% right in sign). RPBE met it. Trends between faces are barely tested. No measured case had a halogen, a precursor or a large ligand, or was on Mo or a silicide.", "Against 9 binding energies of H, O and small molecules on Ru, Rh and Ir, derived from measurements, the mean absolute error was 0.33 eV (29% of the mean size) in rev-vdW-DF2, 0.49 (43%) in r²SCAN+rVV10, 0.33 (29%) in optB88-vdW and 0.29 (25%) in RPBE. In rev-vdW-DF2, all of them were too strong. RPBE's error is mostly that of NH₃ and two alkanes, which it binds too weakly or not at all. In rev-vdW-DF2, 7 differences between them of over 0.2 eV (0.61 on average) were 25% off, and 100% had the right sign. So rev-vdW-DF2 missed our pass mark (0.2 eV and 25%, with differences under 50% off and 85% right in sign). Trends between faces are barely tested. No measured case had a halogen, a precursor or a large ligand, or was on Mo or a compound."], "this_network": {"fragments": 79, "steps": {"with a saddle": 117, "with no saddle on their lowest proposed path": 3, "with an estimated top": 2, "dropped, since a fragment of theirs falls apart by itself": 1}, "layers": 16}, "how_steps_are_given": "Each functional's list is the reaction energy and the barrier (electronic, in eV), and log10 of the rate constant per second at 200, 300 and 400 °C. All are for the bare face, and count from reactants that lie apart, so crowding changes them. A rate is the constant times each reactant's coverage, and a landing's is for one site at its dose's pressure. The bonds and the prefactor are rev-vdW-DF2's, and the prefactor goes with the electronic barrier at 300 °C. The lists of fastest steps rank only scissions, chosen transfers and desorption, and not additions or most other reverse steps, which may be faster.", "cycle": {"simulation": "rev-vdW-DF2's at 200 °C", "outcome": "self-limited growth", "its last cycle's balance for each Rh atom, to two figures, without traces but with side reactions, which an endless supply of gas can make huge": "Rh(CH2CHCH2)(CO)2(g) + 1.9 Al(CH3)2Cl(g) → 0.99 RhAl(s) + 0.14 Al(CH2CHCH2)Cl2(g) + 0.68 Al(CH3)Cl2(g) + 0.093 AlCl3(g) + 0.95 CH3CHCH2(g) + 0.27 C2H4(g) + 0.91 C2H2(g) + 2 CO(g) + 1.5 H2(g) + 0.55 CH4(g)", "route": "One closed route along that cycle's net flows, for one unit of RhAl. Others run beside it, so its net reaction needn't be the balance. On balance this route takes up no H2.", "net": {"reaction": "Rh(CH2CHCH2)(CO)2(g) + 2 Al(CH3)2Cl(g) → RhAl(s) + Al(CH3)Cl2(g) + CH3CHCH2(g) + 3/2 C2H2(g) + 2 CO(g) + 5/2 H2(g)", "electronic energy, and free energy at 200, 300 and 400 °C with each gas at 1 bar, in eV": {"rev-vdW-DF2": [3.45, 0.03, -0.57, -1.16], "r²SCAN+rVV10": [3.75, 0.32, -0.27, -0.86], "optB88-vdW": [3.48, 0.05, -0.54, -1.13], "RPBE": [3.51, 0.08, -0.51, -1.1]}, "agreement": "The functionals agree on the sign at 300 °C, where they differ by up to 0.30 eV, or 63% of its mean size.", "by_other_methods": {"about": "Enthalpy at 298 K, partly from measurement. The gases and the solid's free atoms are in each method, in Gaussians, with rev-vdW-DF2's vibrations. The atoms condense by their elements' measured enthalpies of sublimation (CRC Handbook, 2000), and a compound forms from its elements in rev-vdW-DF2. It has no spin–orbit coupling, whose lowering of a heavy atom would put deposition further downhill. No rate or simulation uses it. Against the tabulated enthalpies of 12 reductions of gaseous halides and oxides by H₂, the mean absolute error was 0.46 eV (20% of the mean size) in ωB97M-V, 0.55 (23%) in ωB97M(2) and 0.35 (15%) in CCSD(T). So ωB97M-V missed our pass mark (0.5 eV and 15%). On the 26 reactions by which the slabs' methods were checked, the mean absolute error was 0.72 eV (21% of the mean size) in ωB97M-V, 0.85 (25%) in ωB97M(2) and 0.32 (9.4%) in CCSD(T). On the 3 that burn ligands, the mean absolute error was 1.68 eV (2.7% of the mean size) in ωB97M-V, 1.68 (2.7%) in ωB97M(2) and 0.32 (2.1%) in CCSD(T) (on the 1 that gave a value). No scored case had Rh or Ir.", "enthalpy_at_25_°C_eV": {"CCSD(T)": 2.15, "ωB97M-V": 2.08, "ωB97M(2)": 2.6}}}, "doses": [{"dose": "Rh(CH2CHCH2)(CO)2", "sum": "Rh(CH2CHCH2)(CO)2(g) + Al* → RhAl(s) + 2/3 CH3CHCH2(g) + 1/3 CH2CCH* + 2 CO(g)", "steps": [{"step": "Rh(CH2CHCH2)(CO)2(g) → Rh(CH2CHCH2)(CO)2*", "rev-vdW-DF2": [-2.96, 0.0, 3.8, 3.7, 3.7], "r²SCAN+rVV10": [-3.33, 0.0, 3.8, 3.7, 3.7], "optB88-vdW": [-2.89, 0.0, 3.8, 3.7, 3.7], "RPBE": [-1.47, 0.0, 3.8, 3.7, 3.7]}, {"step": "Rh(CH2CHCH2)(CO)2* → Rh(CO)2* + CH2CHCH2*", "rev-vdW-DF2": [-0.3, 0.53, 8.6, 9.5, 10.1], "r²SCAN+rVV10": [-0.29, 0.51, 8.8, 9.6, 10.2], "optB88-vdW": [-0.26, 0.51, 8.8, 9.6, 10.2], "RPBE": [-0.15, 0.77, 6.0, 7.3, 8.3], "bonds_at_the_saddle": "Rh–C 2.81 Å", "log10_prefactor": 14.1}, {"step": "Rh(CO)2* → Rh(CO)* + CO*", "rev-vdW-DF2": [0.37, 0.65, 6.3, 7.5, 8.4], "r²SCAN+rVV10": [0.34, 0.61, 6.8, 8.0, 8.8], "optB88-vdW": [0.32, 0.63, 6.5, 7.7, 8.5], "RPBE": [0.16, 0.62, 6.7, 7.8, 8.6], "bonds_at_the_saddle": "Rh–C 2.63 Å", "log10_prefactor": 13.3}, {"step": "CH2CHCH2* → CH2CHCH* + H*", "times": "1/3", "rev-vdW-DF2": [0.54, 1.05, 3.1, 4.8, 6.0], "r²SCAN+rVV10": [0.45, 1.0, 3.7, 5.3, 6.4], "optB88-vdW": [0.61, 1.13, 2.3, 4.1, 5.4], "RPBE": [0.67, 1.18, 1.8, 3.7, 5.1], "bonds_at_the_saddle": "C–H 1.65 Å", "log10_prefactor": 14.1}, {"step": "CH2CHCH* → CH2CCH* + H*", "times": "1/3", "rev-vdW-DF2": [-0.43, 0.82, 5.6, 6.9, 7.9], "r²SCAN+rVV10": [-0.51, 0.85, 5.4, 6.7, 7.6], "optB88-vdW": [-0.33, 0.89, 4.9, 6.3, 7.3], "RPBE": [-0.35, 0.94, 4.4, 5.9, 7.0], "bonds_at_the_saddle": "C–H 1.49 Å", "log10_prefactor": 14.1}, {"step": "CH2CHCH2* + H* → CH3CHCH2*", "times": "2/3", "rev-vdW-DF2": [0.12, 0.78, 4.6, 6.1, 7.2], "r²SCAN+rVV10": [0.17, 0.81, 4.3, 5.9, 7.0], "optB88-vdW": [0.03, 0.81, 4.3, 5.9, 7.0], "RPBE": [-0.07, 0.76, 4.9, 6.3, 7.4], "bonds_at_the_saddle": "C–H 1.55 Å", "log10_prefactor": 13.0}, {"step": "CH3CHCH2* → CH3CHCH2(g)", "times": "2/3", "rev-vdW-DF2": [1.03, 1.03, 6.9, 8.6, 9.8], "r²SCAN+rVV10": [1.19, 1.19, 5.1, 7.2, 8.6], "optB88-vdW": [0.98, 0.98, 7.4, 9.0, 10.2], "RPBE": [0.2, 0.2, 13.0, 13.1, 13.1], "log10_prefactor": 17.7}, {"step": "Rh(CO)* → Rh* + CO*", "rev-vdW-DF2": [0.17, 0.42, 8.1, 8.8, 9.4], "r²SCAN+rVV10": [0.16, 0.38, 8.6, 9.2, 9.7], "optB88-vdW": [0.18, 0.46, 7.7, 8.5, 9.1], "RPBE": [0.15, 0.56, 6.6, 7.6, 8.4], "bonds_at_the_saddle": "Rh–C 2.50 Å", "log10_prefactor": 12.6}, {"step": "CO* → CO(g)", "times": "2", "rev-vdW-DF2": [1.88, 1.88, -3.6, -0.3, 2.0], "r²SCAN+rVV10": [2.06, 2.06, -5.5, -1.9, 0.7], "optB88-vdW": [1.81, 1.81, -2.9, 0.3, 2.5], "RPBE": [1.52, 1.52, 0.2, 2.9, 4.7], "log10_prefactor": 16.3}, {"step": "Rh* → Rh(s)", "reaction_energy_eV": {"rev-vdW-DF2": -1.04, "r²SCAN+rVV10": -1.07, "optB88-vdW": -0.93, "RPBE": -0.76}}, {"step": "4/13 Rh(s) + Al* → 1/13 Rh4Al13(s)", "times": "13/4", "reaction_energy_eV": {"rev-vdW-DF2": -0.19, "r²SCAN+rVV10": -0.28, "optB88-vdW": -0.17, "RPBE": -0.42}}, {"step": "1/9 Rh4Al13(s) → 4/9 RhAl(s) + Al*", "times": "9/4", "reaction_energy_eV": {"rev-vdW-DF2": -0.41, "r²SCAN+rVV10": -0.37, "optB88-vdW": -0.43, "RPBE": -0.18}}]}, {"dose": "Al(CH3)2Cl", "sum": "2 Al(CH3)2Cl(g) → Al(CH3)Cl2(g) + Al* + 3/2 C2H2(g) + 3 H2(g)", "steps": [{"step": "Al(CH3)2Cl(g) → Al(CH3)2Cl*", "times": "2", "rev-vdW-DF2": [-1.62, 0.0, 4.7, 4.9, 4.8], "r²SCAN+rVV10": [-1.86, 0.0, 4.0, 4.8, 4.8], "optB88-vdW": [-1.57, 0.0, 4.5, 4.9, 4.8], "RPBE": [-0.56, 0.0, 4.9, 4.1, 3.6]}, {"step": "Al(CH3)2Cl* → Al(CH3)Cl* + CH3*", "times": "2", "rev-vdW-DF2": [-0.15, 0.0, 12.8, 12.8, 12.7], "r²SCAN+rVV10": [-0.18, 0.02, 12.6, 12.6, 12.6], "optB88-vdW": [-0.11, 0.01, 12.7, 12.7, 12.7], "RPBE": [-0.16, 0.02, 12.6, 12.6, 12.6], "bonds_at_the_saddle": "Al–C 2.68 Å", "log10_prefactor": 12.8}, {"step": "Al(CH3)Cl* → AlCl* + CH3*", "times": "2", "rev-vdW-DF2": [0.04, 0.42, 7.3, 8.1, 8.6], "r²SCAN+rVV10": [-0.09, 0.35, 8.0, 8.7, 9.1], "optB88-vdW": [0.15, 0.5, 6.5, 7.4, 8.0], "RPBE": [0.16, 0.5, 6.4, 7.4, 8.0], "bonds_at_the_saddle": "Al–C 2.56 Å", "log10_prefactor": 11.7}, {"step": "AlCl* → Al* + Cl*", "rev-vdW-DF2": [0.78, 0.94, 2.5, 4.2, 5.4], "r²SCAN+rVV10": [0.82, 1.05, 1.3, 3.3, 4.6], "optB88-vdW": [0.82, 0.96, 2.2, 4.0, 5.3], "RPBE": [1.17, 1.28, -1.1, 1.3, 2.9], "bonds_at_the_saddle": "Al–Cl 2.81 Å", "log10_prefactor": 12.5}, {"step": "AlCl* + Cl* → AlCl2*", "rev-vdW-DF2": [0.09, 0.22, 10.5, 10.9, 11.2], "r²SCAN+rVV10": [0.19, 0.27, 9.9, 10.4, 10.8], "optB88-vdW": [0.02, 0.18, 10.9, 11.2, 11.4], "RPBE": [-0.03, 0.18, 10.9, 11.2, 11.5], "bonds_at_the_saddle": "Al–Cl 2.70 Å", "log10_prefactor": 12.8}, {"step": "AlCl2* + CH3* → Al(CH3)Cl2*", "rev-vdW-DF2": [-0.06, 0.21, 9.8, 10.3, 10.6], "r²SCAN+rVV10": [-0.04, 0.25, 9.3, 9.8, 10.2], "optB88-vdW": [-0.12, 0.18, 10.1, 10.5, 10.8], "RPBE": [-0.04, 0.22, 9.7, 10.1, 10.4], "bonds_at_the_saddle": "Al–C 2.54 Å", "log10_prefactor": 12.1}, {"step": "Al(CH3)Cl2* → Al(CH3)Cl2(g)", "rev-vdW-DF2": [1.82, 1.82, -1.9, 1.3, 3.5], "r²SCAN+rVV10": [2.07, 2.07, -4.5, -0.9, 1.7], "optB88-vdW": [1.8, 1.8, -1.6, 1.5, 3.7], "RPBE": [0.76, 0.76, 9.4, 10.7, 11.5], "log10_prefactor": 17.3}, {"step": "CH3* → CH2* + H*", "times": "3", "rev-vdW-DF2": [0.26, 0.64, 7.1, 8.1, 8.9], "r²SCAN+rVV10": [0.29, 0.7, 6.5, 7.6, 8.4], "optB88-vdW": [0.32, 0.71, 6.4, 7.5, 8.4], "RPBE": [0.34, 0.7, 6.5, 7.7, 8.5], "bonds_at_the_saddle": "C–H 1.73 Å", "log10_prefactor": 13.8}, {"step": "CH2* → CH* + H*", "times": "3", "rev-vdW-DF2": [-0.01, 0.64, 7.3, 8.3, 9.0], "r²SCAN+rVV10": [-0.1, 0.7, 6.7, 7.8, 8.6], "optB88-vdW": [-0.03, 0.65, 7.2, 8.2, 9.0], "RPBE": [0.1, 0.74, 6.2, 7.5, 8.3], "bonds_at_the_saddle": "C–H 1.68 Å", "log10_prefactor": 13.9}, {"step": "2 CH* → C2H2*", "times": "3/2", "rev-vdW-DF2": [-1.41, 0.62, 6.2, 7.4, 8.2], "r²SCAN+rVV10": [-1.43, 0.71, 5.2, 6.5, 7.5], "optB88-vdW": [-1.29, 0.72, 5.1, 6.4, 7.4], "RPBE": [-1.54, 0.56, 6.8, 7.9, 8.6], "bonds_at_the_saddle": "C–C 2.29 Å", "log10_prefactor": 12.8}, {"step": "C2H2* → C2H2(g)", "times": "3/2", "rev-vdW-DF2": [2.38, 2.38, -7.7, -3.4, -0.4], "r²SCAN+rVV10": [2.67, 2.67, -10.8, -6.0, -2.6], "optB88-vdW": [2.25, 2.25, -6.3, -2.3, 0.6], "RPBE": [1.7, 1.7, -0.5, 2.5, 4.7], "log10_prefactor": 17.5}, {"step": "2 H* → H2*", "times": "3", "rev-vdW-DF2": [0.47, 0.48, 7.8, 8.9, 9.7], "r²SCAN+rVV10": [0.49, 0.49, 7.6, 8.8, 9.6], "optB88-vdW": [0.45, 0.48, 8.0, 9.1, 9.9], "RPBE": [0.43, 0.45, 8.3, 9.3, 10.0], "bonds_at_the_saddle": "H–H 1.18 Å", "log10_prefactor": 13.2}, {"step": "H2* → H2(g)", "times": "3", "rev-vdW-DF2": [0.52, 0.52, 9.4, 10.3, 10.9], "r²SCAN+rVV10": [0.71, 0.71, 7.3, 8.5, 9.4], "optB88-vdW": [0.41, 0.41, 10.5, 11.2, 11.6], "RPBE": [0.3, 0.3, 11.7, 12.1, 12.5], "log10_prefactor": 14.8}]}, {"dose": "H2", "sum": "1/3 CH2CCH* + 1/2 H2(g) → 1/3 CH3CHCH2(g)", "steps": [{"step": "H2(g) → H2*", "times": "1/2", "rev-vdW-DF2": [-0.52, 0.0, 5.8, 5.7, 5.7], "r²SCAN+rVV10": [-0.71, 0.0, 5.8, 5.7, 5.7], "optB88-vdW": [-0.41, 0.0, 5.8, 5.7, 5.7], "RPBE": [-0.3, 0.0, 5.8, 5.7, 5.7]}, {"step": "H2* → 2 H*", "times": "1/2", "rev-vdW-DF2": [-0.47, 0.01, 13.0, 13.1, 13.1], "r²SCAN+rVV10": [-0.49, 0.0, 13.0, 13.1, 13.1], "optB88-vdW": [-0.45, 0.03, 13.0, 13.1, 13.1], "RPBE": [-0.43, 0.02, 13.0, 13.1, 13.1], "bonds_at_the_saddle": "H–H 1.18 Å", "log10_prefactor": 13.2}, {"step": "CH2CCH* + H* → CH2CHCH*", "times": "1/3", "rev-vdW-DF2": [0.43, 1.25, -0.3, 2.0, 3.7], "r²SCAN+rVV10": [0.51, 1.36, -1.5, 1.0, 2.8], "optB88-vdW": [0.33, 1.22, 0.0, 2.3, 3.9], "RPBE": [0.35, 1.29, -0.8, 1.6, 3.3], "bonds_at_the_saddle": "C–H 1.49 Å", "log10_prefactor": 13.0}, {"step": "CH2CHCH* + H* → CH2CHCH2*", "times": "1/3", "rev-vdW-DF2": [-0.54, 0.51, 7.3, 8.3, 9.0], "r²SCAN+rVV10": [-0.45, 0.56, 6.9, 7.9, 8.7], "optB88-vdW": [-0.61, 0.52, 7.3, 8.3, 9.0], "RPBE": [-0.67, 0.51, 7.3, 8.4, 9.1], "bonds_at_the_saddle": "C–H 1.65 Å", "log10_prefactor": 12.8}, {"step": "CH2CHCH2* + H* → CH3CHCH2*", "times": "1/3", "values": "as above"}, {"step": "CH3CHCH2* → CH3CHCH2(g)", "times": "1/3", "values": "as above"}]}]}, "competing_reactions": {"fastest_steps_of_each_reactant_and_ligand": {"Rh(CH2CHCH2)(CO)2*": [{"step": "Rh(CH2CHCH2)(CO)2* → Rh(CH2CHCH2)(CO)* + CO*", "rev-vdW-DF2": [-0.41, 0.28, 10.0, 10.5, 10.9], "r²SCAN+rVV10": [-0.46, 0.27, 10.1, 10.6, 11.0], "optB88-vdW": [-0.42, 0.26, 10.2, 10.7, 11.1], "RPBE": [-0.52, 0.2, 10.9, 11.3, 11.5], "bonds_at_the_saddle": "Rh–C 2.88 Å", "log10_prefactor": 13.0}, {"step": "Rh(CH2CHCH2)(CO)2* → Rh(CO)2* + CH2CHCH2*", "values": "as above"}, {"step": "Rh(CH2CHCH2)(CO)2* + H* → Rh(CO)2* + CH3CHCH2*", "note": "Its top is the highest of several saddles.", "rev-vdW-DF2": [-0.18, 0.76, 4.7, 6.1, 7.1], "r²SCAN+rVV10": [-0.12, 0.84, 3.9, 5.4, 6.5], "optB88-vdW": [-0.23, 0.78, 4.5, 6.0, 7.0], "RPBE": [-0.22, 0.97, 2.5, 4.3, 5.6], "bonds_at_the_saddle": "Rh–C 2.26 Å, C–H 1.65 Å", "log10_prefactor": 12.8}, {"step": "Rh(CH2CHCH2)(CO)2* → Rh(CH2CHCH2)(CO)2(g)", "rev-vdW-DF2": [2.96, 2.96, -12.1, -6.8, -3.1], "r²SCAN+rVV10": [3.33, 3.33, -16.1, -10.0, -5.8], "optB88-vdW": [2.89, 2.89, -11.4, -6.2, -2.6], "RPBE": [1.47, 1.47, 3.7, 6.3, 8.1], "log10_prefactor": 19.2}], "Al(CH3)2Cl*": [{"step": "Al(CH3)2Cl* → Al(CH3)Cl* + CH3*", "values": "as above"}, {"step": "Al(CH3)2Cl* → Al(CH3)2* + Cl*", "rev-vdW-DF2": [0.08, 0.09, 12.0, 12.2, 12.3], "r²SCAN+rVV10": [-0.01, 0.03, 12.7, 12.7, 12.8], "optB88-vdW": [0.14, 0.14, 11.7, 11.9, 12.1], "RPBE": [0.13, 0.14, 11.5, 11.7, 11.9], "bonds_at_the_saddle": "Al–Cl 2.86 Å", "log10_prefactor": 13.0}, {"step": "Al(CH3)2Cl* → Al(CH3)2Cl(g)", "rev-vdW-DF2": [1.62, 1.62, 1.6, 4.5, 6.4], "r²SCAN+rVV10": [1.86, 1.86, -0.9, 2.4, 4.7], "optB88-vdW": [1.57, 1.57, 2.2, 5.0, 6.8], "RPBE": [0.56, 0.56, 13.0, 13.1, 13.1], "log10_prefactor": 18.7}], "H2*": [{"step": "H2* → 2 H*", "values": "as above"}, {"step": "H2* → H2(g)", "values": "as above"}], "CH2CHCH2*": [{"step": "CH2CHCH2* → CH2CHCH* + H*", "values": "as above"}], "CO*": [{"step": "CO* → CO(g)", "values": "as above"}, {"step": "CO* → C* + O*", "rev-vdW-DF2": [1.41, 2.69, -16.0, -11.1, -7.7], "r²SCAN+rVV10": [1.41, 2.88, -17.9, -12.7, -9.0], "optB88-vdW": [1.26, 2.67, -15.8, -10.9, -7.5], "RPBE": [1.98, 3.08, -20.1, -14.5, -10.6], "bonds_at_the_saddle": "C–O 1.78 Å", "log10_prefactor": 12.6}], "CH3*": [{"step": "CH3* → CH2* + H*", "values": "as above"}, {"step": "CH3* → CH3(g)", "rev-vdW-DF2": [1.93, 1.93, -3.2, 0.2, 2.5], "r²SCAN+rVV10": [1.9, 1.9, -2.9, 0.4, 2.7], "optB88-vdW": [1.83, 1.83, -2.2, 1.0, 3.3], "RPBE": [1.36, 1.36, 2.9, 5.2, 6.8], "log10_prefactor": 17.1}]}, "the_precursor_alone": {"about": "One dose and purge of the precursor on the clean face at 400 °C, in rev-vdW-DF2's simulation.", "gases_given_off_less_taken_up_per_nm2": {"CO(g)": 9.9, "H2(g)": 5.1, "Rh(CH2CHCH2)(CO)2(g)": -5.0, "C2H2(g)": 0.96, "CH3CHCH2(g)": 0.77}, "left_on_each_nm2": {"CH2CCH*": 2.7, "C2*": 1.3, "Rh*": 0.51}, "one_of_its_routes": "Rh(CH2CHCH2)(CO)2(g) → Rh(s) + CH2CCH* + 2 CO(g) + H2(g)", "steps": [{"step": "Rh(CH2CHCH2)(CO)2(g) → Rh(CH2CHCH2)(CO)2*", "values": "as above"}, {"step": "Rh(CH2CHCH2)(CO)2* → Rh(CO)2* + CH2CHCH2*", "values": "as above"}, {"step": "Rh(CO)2* → Rh(CO)* + CO*", "values": "as above"}, {"step": "CH2CHCH2* → CH2CHCH* + H*", "values": "as above"}, {"step": "CH2CHCH* → CH2CCH* + H*", "values": "as above"}, {"step": "Rh(CO)* → Rh* + CO*", "values": "as above"}, {"step": "CO* → CO(g)", "times": "2", "values": "as above"}, {"step": "2 H* → H2*", "values": "as above"}, {"step": "H2* → H2(g)", "values": "as above"}, {"step": "Rh* → Rh(s)", "values": "as above"}]}, "by_thermodynamics": {"about": "Each reactant's most favourable overall reaction by itself or with the film, whatever its rate, among the calculated solids and this network's gases, by rev-vdW-DF2's free energy at 300 °C.", "Rh(CH2CHCH2)(CO)2": {"reaction": "4/3 RhAl(s) + Rh(CH2CHCH2)(CO)2(g) → 2/3 Al2O3(s) + 7/3 Rh(s) + 15/4 C(s) + 5/4 CH4(g)", "electronic energy, and free energy at 200, 300 and 400 °C with each gas at 1 bar, in eV": {"rev-vdW-DF2": [-6.98, -6.38, -6.26, -6.13], "r²SCAN+rVV10": [-7.45, -6.85, -6.73, -6.6], "optB88-vdW": [-7.31, -6.71, -6.59, -6.46], "RPBE": [-4.57, -3.97, -3.85, -3.72]}, "agreement": "The functionals agree on the sign at 300 °C, where they differ by up to 2.88 eV, or 49% of its mean size."}, "Al(CH3)2Cl": {"reaction": "Al(CH3)2Cl(g) → 1/6 Al4C3(s) + 1/3 AlCl3(s) + 3/2 CH4(g)", "electronic energy, and free energy at 200, 300 and 400 °C with each gas at 1 bar, in eV": {"rev-vdW-DF2": [-1.28, -1.12, -1.09, -1.06], "r²SCAN+rVV10": [-1.42, -1.27, -1.24, -1.2], "optB88-vdW": [-1.3, -1.15, -1.12, -1.08], "RPBE": [-0.7, -0.54, -0.51, -0.48]}, "agreement": "The functionals agree on the sign at 300 °C, where they differ by up to 0.73 eV, or 74% of its mean size."}, "H2": "none"}, "decomposition_in_the_gas": {"method": "Single points in Gaussian bases in our DFT code, on PBE0-D3(BJ) structures, for the single steps that a search with the learned potential OrbMol-v2 found likeliest. Saddles have transition-state theory's rates, and bonds that break without one a ceiling, from rejoining at every collision. The rates are for 10 Pa of the vapour in 100 Pa of N2, and are forward ones alone, so less is lost where the products rejoin. Surfaces, chains and routes of several steps aren't counted, and can be far faster. Against 5 measured rates of silanes' and aluminium alkyls' eliminations at high pressure, the rates were off by a mean factor of 18.1 in ωB97M-V, 19.8 in PBE0-D3(BJ) and 86.0 in r²SCAN-D4. As free-energy barriers, in ωB97M-V, 8 differences between them of over 0.2 eV (0.68 on average) were 29% off, and 100% had the right sign. So ωB97M-V missed our pass mark (tenfold, with differences under 50% off and 85% right in sign). No transition metal's rate was checked, nor the slowing at low pressure. These rates aren't in the simulation.", "Rh(CH2CHCH2)(CO)2": {"fastest_at_400_°C": "Rh(CH2CHCH2)(CO)2 → Rh(CH2CHCH2)(CO) + CO", "log10 of a ceiling on the calculated channels' forward rate per second at 200, 300 and 400 °C": {"ωB97M-V": [-1.3, 1.8, 3.7], "PBE0-D3(BJ)": [-3.8, 0.0, 2.5], "r²SCAN-D4": [-5.3, -1.3, 1.5], "ωB97M(2)": [-3.3, 0.4, 2.8], "CCSD(T)": [-2.2, 1.2, 3.3]}}, "Al(CH3)2Cl": {"fastest_at_400_°C": "Al(CH3)2Cl → Al(CH3)Cl + CH3", "doubts": ["Some of these results are doubtful; see the notes after them."], "log10 of a ceiling on the calculated channels' forward rate per second at 200, 300 and 400 °C": {"ωB97M-V": [-21.8, -14.8, -9.9], "PBE0-D3(BJ)": [-19.4, -12.7, -8.2], "r²SCAN-D4": [-18.0, -11.5, -7.2], "ωB97M(2)": [-21.3, -14.4, -9.6], "CCSD(T)": [-20.6, -13.8, -9.1]}, "notes_on_the_results": {"doubts": ["The splitting of Al2(CH3)4Cl2 isn't counted as decomposition. In ωB97M-V, 0.942% of the formula units in 10 Pa are single Al(CH3)2Cl at 100 °C, and 100% at 400 °C. The total lacks their reactions with each other, and the oligomers' own channels."]}}, "H2": {"fastest_at_400_°C": "H2 → 2 H", "log10 of a ceiling on the calculated channels' forward rate per second at 200, 300 and 400 °C": {"ωB97M-V": [-39.8, -31.6, -25.8], "PBE0-D3(BJ)": [-38.0, -30.1, -24.5], "r²SCAN-D4": [-39.4, -31.3, -25.6], "ωB97M(2)": [-39.8, -31.6, -25.8], "CCSD(T)": [-40.2, -31.9, -26.1]}}}}, "simulated_growth": {"about": "Simulated every 25 °C. Growth is the metal's atoms a nm² in the last cycle, and counts from 0.15. It's unlimited, as in chemical vapour deposition, if it's over 30 or if a dose of the precursor by itself still deposits over a quarter as much after 200 to 1,900 s of it, on the shared steps, which lack any traps or routes that this cycle's add. That deposit may then still be changing, by tenfold or more. What one reactant deposits otherwise is named at about that share, and etching is a net loss of the metal. Such rates assume an endless supply of gas. Self-limited growth needn't be saturated, since the cycle may clear the residues that stop a reactant by itself. A window is where growth is self-limited, the metal's share of the deposit is within 9 at.% of the film's, the precursor doesn't go on depositing with its residues, and no foreign solid is named. One is named only if it's favoured at the end of every dose (in unlimited growth, of the precursor's), among the elements and the incomplete set of compounds, nearly all binary, that were calculated. The face also has to hold over one atom a nm² of each of its foreign elements, even if only in whole ligands, so a solid may be favoured within a window too. Of several, the one that gains most for each of its atoms is named, though another may be more stable. Where the cycles swing, and no solid passes that test in all of them, one that passes it in over half of them is named. All four functionals put every checked deposition from a halide, a carbonyl or RuO4 too far uphill, by about half of its enthalpy's mean size, so a lack of growth, or etching, may be false even where they agree.", "doubt": "The precursor's carbon has no sink in the model's main runs, so any that stays shuts the face, and limits the growth by assumption. A lack of deposition by the precursor alone, or a window's upper end, is therefore no sign that it's stable. In the other limit, if its carbon can also become graphite with no barrier, which may be too easy, the precursor alone first goes on depositing at 375 °C in rev-vdW-DF2. Only bare C atoms and chains become graphite, so any other fragments can jam the face, and delay that by over 100 K. At 125 °C in r²SCAN+rVV10 the cycles don't settle, but swing, and their mean is given. Such swings need the model's uniform layer, and may not be real.", "rev-vdW-DF2": {"outcomes": {"50 °C": "no growth of RhAl, with solid Al2O3 favoured", "75 °C": "self-limited growth, off the film's composition, with solid Al2O3 favoured", "100 °C": "self-limited growth, with solid Al2O3 favoured", "125 to 200 °C": "self-limited growth", "225 to 325 °C": "self-limited growth, with solid C favoured", "350 to 425 °C": "self-limited growth", "450 °C": "self-limited growth, off the film's composition", "475 to 575 °C": "self-limited growth, off the film's composition; a dose converts or removes nearly all of the main solid within reach, so the amounts may depend on that assumed depth", "600 to 650 °C": "self-limited growth"}, "°C": [100, 150, 200, 250, 300, 350, 400], "Rh in a cycle": [1.1, 1.8, 4.4, 10, 8.5, 6.2, 5.1], "Al in a cycle": [1.1, 1.8, 4.5, 10, 8.7, 6.5, 5.9], "Rh from the precursor alone, with no sink for its carbon": [0, 0, 0, 0, 0, 0.023, 0.025], "Rh from the precursor alone, if its residues can form solids, and its carbon graphite, with no barrier": [0, 0, 0, 0, 0, 0.028, 5.0], "earlier_cycles_that_did_grow_where_the_last_doesn't,_if_ten_or_more": {"50 °C": 12}, "C left in broken ligands by its first dose": [0.21, 5.2, 6.9, 12, 12, 12, 11], "at_50_°C_where_the_cycles_give_no_growth": {"left_on_each_nm2": {"Al(CH3)*": 5.8, "Rh(CO)2*": 3.1, "H*": 0.95, "CH2CCH*": 0.21}, "most_limiting_step": "CH2CHCH2* + H* → CH3CHCH2*, in the dose and purge of H2. Its barrier on the bare face is 0.78 eV. Made ten times faster both ways, it raises the growth a few cycles later from 0.021 to 1.1, the most of 16 tried that pile up no residue. Over the last 20 of 200 more cycles the mean growth is 1.6 with that haste, and 0.021 without."}}, "r²SCAN+rVV10": {"outcomes": {"50 °C": "no growth of RhAl, with solid Al2O3 favoured", "75 to 100 °C": "self-limited growth, off the film's composition, with solid Al2O3 favoured", "125 to 475 °C": "self-limited growth", "500 to 650 °C": "self-limited growth, off the film's composition; a dose converts or removes nearly all of the main solid within reach, so the amounts may depend on that assumed depth"}, "°C": [100, 150, 200, 250, 300, 350, 400], "Rh in a cycle": [2.1, 0.61, 3.1, 8.4, 11, 9.1, 6.6], "Al in a cycle": [0.41, 0.61, 3.1, 8.4, 11, 9.2, 6.7], "Rh from the precursor alone, with no sink for its carbon": [0.0062, 0.011, 0.0088, 0, 0, 0, 0.0093], "Rh from the precursor alone, if its residues can form solids, and its carbon graphite, with no barrier": [0.0062, 0.011, 0.0088, 0, 0, 0, 0.014], "still_changing_in_the_last_cycle": "100 °C", "where_the_layer_swings_from_cycle_to_cycle_so_that_the_last_ones'_mean_is_given": "125 and 200 to 225 °C", "C left in broken ligands by its first dose": [0.45, 4.3, 4.7, 9.2, 12, 12, 12], "at_50_°C_where_the_cycles_give_no_growth": {"left_on_each_nm2": {"H*": 6.3, "Rh(CO)2*": 3.5, "Al(CH3)*": 2.5, "AlH(CH3)*": 2.1}, "most_limiting_step": "Rh(CO)* → Rh* + CO*, in the dose and purge of Al(CH3)2Cl. Its barrier on the bare face is 0.38 eV. Made ten times faster both ways, it raises the growth a few cycles later from 0.0062 to 0.026, the most of 12 tried that pile up no residue. Over the last 20 of 200 more cycles the mean growth is 0.026 with that haste, and 0.0062 without. It makes a bare adatom, which real growth may not need."}}, "optB88-vdW": {"outcomes": {"50 °C": "self-limited growth, off the film's composition, with solid Al2O3 favoured", "75 to 125 °C": "self-limited growth", "150 to 200 °C": "self-limited growth, with solid C favoured", "225 °C": "self-limited growth, off the film's composition, with solid C favoured", "250 to 350 °C": "self-limited growth, with solid C favoured", "375 to 650 °C": "self-limited growth"}, "°C": [100, 150, 200, 250, 300, 350, 400], "Rh in a cycle": [0.47, 1.3, 6.5, 12, 9.7, 8.3, 6.1], "Al in a cycle": [0.33, 1.3, 6.5, 12, 9.7, 8.7, 6.9], "Rh from the precursor alone, with no sink for its carbon": [0, 0, 0, 0, 0, 0.026, 0.028], "Rh from the precursor alone, if its residues can form solids, and its carbon graphite, with no barrier": [0, 0, 0, 0, 0, 0.029, 5.5], "still_changing_in_the_last_cycle": "75 °C", "C left in broken ligands by its first dose": [0.0087, 6.9, 8.9, 12, 12, 12, 9.8]}, "RPBE": {"outcomes": {"50 to 150 °C": "no growth of RhAl", "175 °C": "self-limited growth, off the film's composition", "200 to 250 °C": "self-limited growth, off the film's composition, with solid C favoured", "275 to 375 °C": "self-limited growth, with solid C favoured", "400 to 650 °C": "self-limited growth"}, "°C": [100, 150, 200, 250, 300, 350, 400], "Rh in a cycle": [0.085, 0.075, 0.9, 4.5, 5.0, 5.2, 6.3], "Al in a cycle": [0, 0, 0.13, 2.4, 5.0, 5.3, 6.5], "Rh from the precursor alone, with no sink for its carbon": [0, 0, 0, 0, 0, 0.014, 0.011], "Rh from the precursor alone, if its residues can form solids, and its carbon graphite, with no barrier": [0, 0, 0, 0, 0, 0.24, 7.1], "still_changing_in_the_last_cycle": "100 °C", "earlier_cycles_that_did_grow_where_the_last_doesn't,_if_ten_or_more": {"100 °C": 77}, "C left in broken ligands by its first dose": [0.091, 6.6, 12, 12, 12, 12, 9.8], "at_150_°C_where_the_cycles_give_no_growth": {"left_on_each_nm2": {"Al(CH3)*": 5.5, "CH2CCH*": 3.9, "Rh*": 0.41}, "most_limiting_step": "H2* → H2(g), in the dose and purge of Rh(CH2CHCH2)(CO)2. Its barrier on the bare face is 0.30 eV. Made ten times faster both ways, it raises the growth a few cycles later from 0.075 to 0.12, the most of 8 tried that pile up no residue. Over the last 20 of 200 more cycles the mean growth is 0.12 with that haste, and 0.074 without."}}, "rev-vdW-DF2, if every adsorbate crowds every other": {"50 °C": "no growth of RhAl, with solid Al2O3 favoured", "75 to 125 °C": "self-limited growth, off the film's composition, with solid Al2O3 favoured", "150 to 175 °C": "self-limited growth", "200 to 350 °C": "self-limited growth, off the film's composition", "375 to 425 °C": "self-limited growth", "450 to 650 °C": "unlimited growth, with solid C favoured"}, "rev-vdW-DF2, if a metal atom can join or leave the film with one halogen, as at a kink": {"50 °C": "no growth of RhAl, with solid Al2O3 favoured", "75 °C": "self-limited growth, off the film's composition, with solid Al2O3 favoured", "100 °C": "self-limited growth, with solid Al2O3 favoured", "125 to 200 °C": "self-limited growth", "225 to 325 °C": "self-limited growth, with solid C favoured", "350 to 425 °C": "self-limited growth", "450 °C": "self-limited growth, off the film's composition", "475 to 575 °C": "self-limited growth, off the film's composition; a dose converts or removes nearly all of the main solid within reach, so the amounts may depend on that assumed depth", "600 to 650 °C": "self-limited growth"}}, "one_simulated_cycle": {"about": "Cycle 100 of rev-vdW-DF2's simulation at 200 °C, on each nm². Only the largest amounts are given.", "doses": [{"dose": "Rh(CH2CHCH2)(CO)2", "gases_given_off_less_taken_up": {"CO(g)": 7.8, "Rh(CH2CHCH2)(CO)2(g)": -4.4, "H2(g)": 1.9, "CH3CHCH2(g)": 1.3, "Al(CH2CHCH2)Cl2(g)": 0.6}, "left_after_its_purge": {"AlCl*": 5.8, "CH2CCH*": 2.5, "CO*": 1.0, "Al*": 0.47}, "change_in_solids": {"RhAl(s)": 4.5}}, {"dose": "Al(CH3)2Cl", "gases_given_off_less_taken_up": {"H2(g)": 11, "Al(CH3)2Cl(g)": -8.4, "C2H2(g)": 4.0, "Al(CH3)Cl2(g)": 3.0, "CH4(g)": 2.4, "CO(g)": 1.0, "AlCl3(g)": 0.41}, "left_after_its_purge": {"AlCl*": 7.1, "Al*": 4.1, "CH2CCH*": 2.9, "C2*": 1.1}, "change_in_solids": {"RhAl(s)": -0.085, "Rh2Al5(s)": 0.03}}, {"dose": "H2", "gases_given_off_less_taken_up": {"H2(g)": -6.5, "CH3CHCH2(g)": 2.9, "C2H4(g)": 1.1, "AlHCl2(g)": 0.029}, "left_after_its_purge": {"AlCl*": 7.0, "Al*": 4.2}, "change_in_solids": {}}]}, "simulated_window_up_to_400_°C": {"rev-vdW-DF2": "125 to 200 and 350 to 400 °C", "r²SCAN+rVV10": "125 to 400 °C", "optB88-vdW": "75 to 125 and 375 to 400 °C", "RPBE": "400 °C", "agreement": "All have one, and share 400 °C.", "rev-vdW-DF2, if every adsorbate crowds every other": "150 to 175 and 375 to 400 °C", "rev-vdW-DF2, if a metal atom can join or leave the film with one halogen, as at a kink": "125 to 200 and 350 to 400 °C", "what the precursor's own deposition leaves of each window if its carbon can also become graphite with no barrier": {"rev-vdW-DF2": "125 to 200 and 350 °C", "r²SCAN+rVV10": "125 to 400 °C", "optB88-vdW": "75 to 125 and 375 °C", "RPBE": "none"}, "caveat": "Within rev-vdW-DF2's window, a long dose of the precursor by itself favours solid C. It might go on decomposing on that solid, which the model can't show, so a real window may end far lower.", "solids_within_a_cycle": "At 200 °C rev-vdW-DF2 favours solid C after Rh(CH2CHCH2)(CO)2, by 1.54 eV an atom; and C after Al(CH3)2Cl, by 1.51 eV an atom. The model keeps such atoms on top, for another dose to remove, so a real film may be less pure, or that solid.", "self-limited growth, without the window's other conditions": {"rev-vdW-DF2": "75 to 400 °C", "r²SCAN+rVV10": "75 to 400 °C", "optB88-vdW": "50 to 400 °C", "RPBE": "175 to 400 °C"}}}